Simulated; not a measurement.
{"formula": "HfCuZnSn", "space_group": "Pmmm", "property": "orbital make-up of the electronic states", "method": {"name": "r²SCAN, with Löwdin's projections of the states", "program": "our DFT code", "known_error": "In our tests on 61 crystals, our DFT code and VASP agreed within 0.05 eV on a centre and 1 point on a share nine times in ten, but another choice of orbitals often changes a share by 10 to 60% of itself, and typically moves a centre by 0.1 eV, or by 0.3 for an early metal's d and 0.7 for a metal's p."}, "notes": ["Our DFT code projects the states on free atoms' orbitals, made orthogonal by Löwdin's method, and our own script averages over energy, so counts and shares are approximate.", "A shell's centre is the mean energy of the middle 80% of its filled states, over all its element's atoms, and its marks are the means around their 10% and 90% points. Its count includes its share of the bonds, so a formally empty shell has one too.", "In our tests against measurement (in arXiv:1505.05245 and arXiv:2007.11150), r²SCAN put the d states of Zn and Cd 1.6 to 3.2 eV too high.", "Energies are from the Fermi level, and states are counted down to −12 eV, or −17 for Hf 5d, Zn 3d, Sn 5s and Sn 5p. A shell may have gaps between its marks, so its centre is a mean and needn't be a level. Weight in a distant band can pull a mark far out, and the centre too.", "Densities of states are of both spins, and are converged to about 5%, except beside narrow peaks and in dips. Those at the Fermi level are averaged over about 0.1 eV, so beside a steep edge they take in its tail.", "The rest of the states lies in shells that aren't named, such as most elements' outer s, or in no orbital, as between the atoms. Most metals' empty p shells aren't projected on, so their neighbours' counts and shares take in part of that weight.", "These states are calculated without spin–orbit coupling, which would split Hf 5d and Sn 5p.", "The remaining notes are on the crystal's structure and ground state.", "r²SCAN puts grey tin, the reference for Sn, about 0.1 eV per atom too far below white tin, the metal (against the real difference in Mehl et al., arXiv:2010.07168). So a metal's formation energy can be about 0.1 eV too high for each Sn atom, as our fit to measured intermetallics also finds, with a wide scatter. That changes its energy above the hull only where elemental Sn is a competing phase."], "structure": {"cell": {"a": 4.081, "b": 4.079, "c": 4.128}, "sites": [["Hf", "1a", 0, 0, 0], ["Cu", "1g", 0, 0.5, 0.5], ["Zn", "1f", 0.5, 0.5, 0], ["Sn", "1d", 0.5, 0, 0.5]], "relaxed_in": "r²SCAN", "starting_structure": "a calculated one from the Alexandria database"}, "values": {"filled_shells": {"Hf 5d": {"electrons_per_atom": 3.6, "centre_eV": -2.38, "lower_mark_eV": -6.4, "upper_mark_eV": -0.5}, "Cu 3d": {"electrons_per_atom": 9.7, "centre_eV": -3.09, "lower_mark_eV": -3.9, "upper_mark_eV": -2.1}, "Zn 3d": {"electrons_per_atom": 9.9, "centre_eV": -7.59, "lower_mark_eV": -7.7, "upper_mark_eV": -7.3}, "Sn 5s": {"electrons_per_atom": 1.4, "centre_eV": -8.3, "lower_mark_eV": -10.2, "upper_mark_eV": -3.6}, "Sn 5p": {"electrons_per_atom": 3.2, "centre_eV": -3.74, "lower_mark_eV": -7.0, "upper_mark_eV": -1.2}}, "states_at_the_fermi_level_per_eV_per_atom": 0.3, "mean_states_per_eV_per_atom_in_ranges_from_the_fermi_level": {"−1.5 to 0 eV": 0.47, "−0.3 to 0 eV": 0.29, "0 to 0.3 eV": 0.31, "0 to 1.5 eV": 0.3}, "shares_at_the_fermi_level_percent": {"Hf 5d": 64, "Sn 5p": 11, "Cu 3d": 7, "Zn 3d": 1, "the rest": 17}, "states_at_the_fermi_level_per_eV_per_atom_of_its_element": {"Hf 5d": 0.75, "Cu 3d": 0.088, "Zn 3d": 0.009, "Sn 5s": 0.004, "Sn 5p": 0.13}}, "ground_state": {"method": "r²SCAN", "program": "our DFT code", "energy_above_hull_meV_per_atom": 54, "magnetic_order": "none"}, "notes_on_the_results": {"notes": ["Within 1.5 eV of the Fermi level the density of states, per eV and atom and averaged over about 0.1 eV, is highest (0.59) at the lower end of that range. Within 1.5 eV of the Fermi level it is lowest (0.27) at +0.90 eV."]}, "run_times": {"this_property": ["Our DFT code, r²SCAN single point with density of states (4 atoms, 9×9×9 k-mesh, 16×16×16 k-mesh for the density of states): 49 s on 4 vCPUs (AMD EPYC)."]}}